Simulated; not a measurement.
{"formula": "Sr2NiO3Cl", "space_group": "P4/nmm", "property": "plasma frequency and Fermi velocity", "method": {"name": "r²SCAN+U (U = 2.4 eV on Ni)", "program": "The DFT code and BoltzTraP2 26.3.1", "known_error": "In our tests on 28 metals, its plasma frequencies missed the measured ones by 13% in the median and were mostly too high, most of all in the magnets Fe and FeSn, at 1.7 and 2.6 times the measured."}, "notes": ["BoltzTraP2 interpolated the bands from 255 irreducible k-points. The sums over the Fermi surface are at 300 K, without spin–orbit coupling. The plasma frequency is Drude's, unscreened. All electrons are taken to have one mean free path λ, which isn't calculated. Correlations that make electrons heavier are left out.", "These figures depend on the U, and this method can leave a real Mott insulator metallic.", "These are the figures of the magnetic order that is given, and can change much with that order.", "The remaining notes are on the crystal's structure and ground state.", "r²SCAN+U can choose the wrong magnetic order, or give one to a crystal that really has none."], "caution": "Some of these results are doubtful; see the notes after them.", "structure": {"origin_choice": 2, "cell": {"a": 3.857, "c": 14.491}, "sites": [["Sr", "2c", 0.25, 0.25, 0.0949], ["Sr", "2c", 0.25, 0.25, 0.339], ["Ni", "2c", 0.25, 0.25, 0.7936], ["O", "2c", 0.25, 0.25, 0.9257], ["O", "4f", 0.75, 0.25, 0.2254], ["Cl", "2c", 0.25, 0.25, 0.5789]], "relaxed_in": "r²SCAN+U (U = 2.4 eV on Ni)", "starting_structure": "a calculated one from the Materials Project"}, "values": {"plasma_frequency_eV": 1.24, "rms_fermi_velocity_1e5_m_per_s": 2.23, "resistivity_times_mean_free_path_1e-16_ohm_m2": 79.4, "lowest_plasma_frequency_eV": 0.15, "highest_plasma_frequency_eV": 1.51, "resistivity_times_mean_free_path_along_best_axis_1e-16_ohm_m2": 53.4, "resistivity_times_mean_free_path_along_worst_axis_1e-16_ohm_m2": null, "spin_polarisation_of_current_percent": 100}, "ground_state": {"method": "r²SCAN+U", "program": "dft", "energy_above_hull_meV_per_atom": 17, "magnetic_order": "ferromagnetic", "kind_of_order_is_decided_in_this_method": false}, "notes_on_the_results": {"notes": ["The plasma frequency is 1.51 eV in the ab plane and 0.15 along c, with a root mean square of 1.24.", "The resistivity times λ is 53.4 × 10⁻¹⁶ Ω m² in the ab plane and 3000 along c, with a harmonic mean of 79.4. A product of over 999 isn't given as a value, since it is only rough, and the k-mesh's noise can make it far too low.", "The mean plasma frequency is 1.24 eV for the majority spin and 0.00 eV for the minority spin, which add in squares. In these sums the two spins have 0.18 and 0.00 states per eV and atom. With one relaxation time, the current's spin polarisation is 100%, in favour of the majority spin.", "A plasma frequency under 0.2 eV may be mostly the k-mesh's noise.", "In this method it has few carriers, whose number rests on a slight overlap of the bands, so these figures are only rough.", "The remaining notes are on the crystal's structure and ground state.", "The magnetic order is undecided, since the lowest states are too close to rank with confidence.", "The Ni ions lie on a symmetry axis and, by a rough count from the net moment, may have their d level partly filled, and no run started from a Jahn–Teller distortion that alternates from ion to ion. So r²SCAN+U could have missed a gap that needs such a distortion, or an order of the orbitals or charges.", "The crystal comes out as a metal with its U, which suits insulators: a U favours moments, and an order of charges or orbitals that would open a gap can be missed."]}, "run_times": {"this_property": ["r²SCAN+U single point with band energies, 5 runs (14 atoms, 400 k-points, spin-polarised): from 20 s (bands at 45 k-points) to 45 s (bands at 320 k-points) on 16 vCPUs (AMD EPYC), summing to 2.6 min.", "BoltzTraP2, band interpolation and Boltzmann transport, 3 runs (14 atoms, 10 bands): from 3 s (45 irreducible k-points) to 3 s (255 irreducible k-points) on 4 vCPUs (Intel Xeon), summing to 9 s.", "Together these used 43 vCPU-minutes."]}}